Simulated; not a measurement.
{"formula": "Cr12P7", "space_group": "P-6", "property": "electric field gradients and quadrupole couplings", "method": {"name": "r²SCAN", "program": "dft", "known_error": "In our tests on 74 crystals, none a known magnet or with a U, 83 quadrupole couplings lay typically 10% from the measured ones, but small ones can be far off, and in four salts with nearly degenerate d orbitals Fe's Mössbauer splittings were mostly 1.6 to 3 times too large."}, "notes": ["The gradients are for atoms at rest. Vzz is the tensor's principal value of largest size. A coupling is the size of eQVzz/h, for the isotope's tabulated quadrupole moment Q (Stone, IAEA, INDC(NDS)-0833, 2021). A site's number counts its element's sites in the structure's order.", "The remaining notes are on the crystal's structure and ground state.", "r²SCAN puts the magnetic metals Cr, Fe and Co too low in energy beside many of their compounds, so one that has been made can seem unstable, most of all where that element is among its competing phases.", "A non-collinear magnetic order, of which none was calculated, may be lower.", "r²SCAN can give a metal moments that are too large, or that the real one lacks, and can choose the wrong order.", "r²SCAN's large moments on Cr made several metals' volumes over 5% too large in our tests."], "caution": "Some of these results are doubtful; see the notes after them.", "values": {"sites": {"Cr1": {"Vzz_1e21_V_per_m2": 2.19, "asymmetry": 0.09, "Vzz_axis": "at right angles to c", "isotope": "53Cr", "quadrupole_coupling_size_MHz": 7.96, "highest_NQR_line_MHz": 3.98}, "Cr2": {"Vzz_1e21_V_per_m2": -1.55, "asymmetry": 0.86, "Vzz_axis": "at right angles to c (towards a neighbouring P)", "isotope": "53Cr", "quadrupole_coupling_size_MHz": 5.61, "highest_NQR_line_MHz": 3.13}, "Cr3": {"Vzz_1e21_V_per_m2": 3.45, "asymmetry": 0.95, "Vzz_axis": "at right angles to c", "isotope": "53Cr", "quadrupole_coupling_size_MHz": 12.5, "highest_NQR_line_MHz": 7.15}, "Cr4": {"Vzz_1e21_V_per_m2": -3.47, "asymmetry": 0.38, "Vzz_axis": "at right angles to c", "isotope": "53Cr", "quadrupole_coupling_size_MHz": 12.6, "highest_NQR_line_MHz": 6.45}, "P1": {"Vzz_1e21_V_per_m2": 1.76, "asymmetry": 0.49}, "P2": {"Vzz_1e21_V_per_m2": -1.62, "asymmetry": 0.5}, "P3": {"Vzz_1e21_V_per_m2": -2.7, "asymmetry": 0.91}}}, "structure": {"cell": {"a": 8.963, "c": 3.476}, "sites": [["Cr", "3j", 0.017, 0.2695, 0], ["Cr", "3j", 0.1382, 0.628, 0], ["Cr", "3k", 0.2081, 0.1983, 0.5], ["Cr", "3k", 0.5196, 0.1419, 0.5], ["P", "1a", 0, 0, 0], ["P", "3j", 0.4381, 0.2821, 0], ["P", "3k", 0.1629, 0.4531, 0.5]], "relaxed_in": "r²SCAN", "starting_structure": "a calculated one from the Materials Project"}, "ground_state": {"method": "r²SCAN", "program": "dft", "energy_above_hull_meV_per_atom": 31, "magnetic_order": "ferrimagnetic", "kind_of_order_is_decided_in_this_method": false}, "notes_on_the_results": {"notes": ["By Löwdin's projections, Cr1's d orbitals hold 5.36 electrons, and dxy + dx²−y² − (dxz + dyz)/2 − dz² is +0.14, with z along the axis of Vzz; Cr3's d orbitals hold 5.06 electrons, and dxy + dx²−y² − (dxz + dyz)/2 − dz² is +0.10, with z along the axis of Vzz; Cr4's d orbitals hold 5.16 electrons, and dxy + dx²−y² − (dxz + dyz)/2 − dz² is −0.11, with z along the axis of Vzz. These counts move charge from anions to cations, so they compare only between sites with like neighbours, and to about 0.03 electron. A positive imbalance makes Vzz more positive, but uneven p orbitals, which aren't counted, often outweigh it.", "At P1, P2 and P3, a coarser mesh of k-points may change the gradient by up to a quarter, or by 0.04 × 10²¹ V/m² where it is small.", "The gradients are those of the magnetic state, whose order, uneven filling of the orbitals or slight distortion can give a site a gradient or an asymmetry that the structure's symmetry forbids. Where it makes a site's atoms differ, the largest is given. Vzz runs from +1.32 to +2.19 at Cr1, from −1.55 to −0.80 at Cr2, from +3.00 to +3.45 at Cr3, from −3.47 to −3.16 at Cr4, from −1.62 to +1.58 at P2 and from −2.70 to −2.35 at P3. An NQR line leaves out the hyperfine field of that order, which would split it.", "Where the asymmetry is near 1, Vzz's sign and axis say little.", "The remaining notes are on the crystal's structure and ground state.", "The magnetic order is undecided, since the lowest states are too close to rank with confidence.", "In its magnetic order, a distortion strains the crystal by up to 0.2% and shifts atoms by up to 0.08 Å, which is averaged out in the structure that is given."]}, "run_times": {"this_property": ["r²SCAN single point with electric field gradients, 2 runs (19 atoms, spin-polarised): 3.6 min (384 k-points) and 5.4 min (756 k-points) on 16 vCPUs (AMD EPYC).", "r²SCAN single point (19 atoms, 384 k-points, spin-polarised): 3.6 min on 16 vCPUs (AMD EPYC).", "Together these used 3.4 vCPU-hours."]}}